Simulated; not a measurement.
{"formula": "Cs2KMoCl6", "space_group": "Fm-3m", "property": "relaxed structure and formation energy", "method": {"name": "r²SCAN+U+rVV10 (U = 2.7 eV on Mo)", "program": "dft", "known_error": "On oxides and halides with a U in our tests, it missed measured formation enthalpies by 0.03 eV per atom and volumes by 2% on average. Its competing phases and elements may have used any of our builds. Put on one zero, their energies agreed within 0.13 meV per atom in nine of ten, but about one magnetic run in fifty ended in another state."}, "notes": ["A learned potential took the relaxation's first steps, and DFT finished it. No distortion of lower symmetry was looked for, except any that an order of spins or orbitals brings, so the crystal may be unstable against one.", "The hull is built from a list of measured and predicted phases of these elements, in the same method. Most of those were relaxed by a learned potential and then loosely by DFT, which in a few left the potential's cell as it was.", "The energies of the metals with a U, and of O₂, F₂ and Cl₂, each have a shift that is fitted to measured formation enthalpies.", "The formation energy is relative to bcc Cs, bcc K, Mo's fitted energy and Cl₂'s fitted energy.", "Our list of phases has no other structure of this formula, so none was compared.", "The relaxed crystal is itself among the listed phases, one from the Materials Project.", "Its gap is called direct or indirect in the zone of the magnetic cell, which is twice as large as the crystal's primitive cell and folds its bands.", "r²SCAN+U+rVV10 can choose the wrong magnetic order, or give one to a crystal that really has none."], "caution": "Some of these results are doubtful; see the notes after them.", "structure": {"cell": {"a": 10.754}, "sites": [["Cs", "8c", 0.25, 0.25, 0.25], ["K", "4a", 0, 0, 0], ["Mo", "4b", 0.5, 0.5, 0.5], ["Cl", "24e", 0.2711, 0, 0]], "relaxed_in": "r²SCAN+U+rVV10 (U = 2.7 eV on Mo)", "before_relaxation": {"source": "a calculated one from the Materials Project", "space_group": "Fm-3m", "cell": {"a": 10.994}, "sites": [["Cs", "8c", 0.25, 0.25, 0.25], ["K", "4a", 0, 0, 0], ["Mo", "4b", 0.5, 0.5, 0.5], ["Cl", "24e", 0.2757, 0, 0]]}}, "values": {"formation_energy_eV_per_atom": -1.964, "energy_above_hull_meV_per_atom": 0, "band_gap_eV": 3.82, "gap_is_direct": true, "least_direct_gap_eV": 3.82, "density_g_per_cm3": 3.28, "volume_Å3_per_atom": 31.09, "magnetic_order": "antiferromagnetic", "kind_of_order_is_decided_in_this_method": true, "net_moment_μB_per_formula_unit": 0.0, "dimensions_of_bonding": 3, "is_polar": false, "nearest_neighbours_Å": {"Mo–Cl": 2.46, "K–Cl": 2.92, "Cs–Cl": 3.81}, "neighbours": {"Cs": "12 Cl at 3.81 Å [CsCl₁₂ cuboctahedron]", "K": "6 Cl at 2.92 Å [KCl₆ octahedron]", "Mo": "6 Cl at 2.46 Å [MoCl₆ octahedron]", "Cl": "1 Mo at 2.46 Å, 1 K at 2.92 Å and 4 Cs at 3.81 Å"}, "lowest_mixture_of_other_formulas": [{"formula": "Cs3Mo2Cl9", "space_group": "P6_3/mmc", "share_of_atoms": 0.7, "formation_energy_eV_per_atom": -1.822, "structure_is_from": "the Materials Project"}, {"formula": "KCl", "space_group": "Fm-3m", "share_of_atoms": 0.2, "formation_energy_eV_per_atom": -2.232, "structure_is_from": "the Materials Project"}, {"formula": "CsCl", "space_group": "Pm-3m", "share_of_atoms": 0.1, "formation_energy_eV_per_atom": -2.285, "structure_is_from": "the Materials Project"}], "energy_above_that_mixture_meV_per_atom": -14}, "notes_on_the_results": {"notes": ["The spins lie 7.6 Å or more apart and hardly couple, so they would be paramagnetic at all but the lowest temperatures.", "Occupations of the d shells' natural orbitals, out of 1 for each spin, with U = 2.7 eV on Mo: Mo, majority 0.99 × 3, 0.35 × 2 and minority 0.28 × 2, 0.10 × 3.", "The gap in r²SCAN+U+rVV10 may be too narrow, but a U on Mo or W can also open a gap in a crystal that is really a metal."]}, "run_times": {"relaxation_and_ground_state": ["The learned potential PET-MAD, first guess at the structure, which DFT may not use (10 atoms): 13 s on 4 vCPUs (Intel Xeon).", "r²SCAN+U+rVV10 single point, 7 runs (spin-polarised): from 8 s (10 atoms, 3×3×3 k-mesh, light settings) to 29 s (10 atoms, 128 k-points) on 4 vCPUs (Intel Xeon), summing to 1.9 min.", "r²SCAN+U+rVV10 single point (20 atoms, 64 k-points, spin-polarised): 12 s on 16 vCPUs (Intel Xeon).", "r²SCAN+U+rVV10 relaxation (10 atoms, 3×3×3 k-mesh, spin-polarised, 5 steps): 15 s on 4 vCPUs (Intel Xeon).", "r²SCAN+U+rVV10 single point (10 atoms, 3×3×3 k-mesh, light settings): 9 s on 4 vCPUs (Intel Xeon).", "r²SCAN+U+rVV10 single point with band energies, 2 runs (20 atoms, 64 k-points, spin-polarised): 7 s (bands at 3 k-points) and 28 s (bands at 29 k-points) on 16 vCPUs.", "Together these used 23 vCPU-minutes."]}}